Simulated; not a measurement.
{"film": "amorphous Ga–Zn oxide (Ga:Zn = 1:5)", "defect": "one H in an oxygen vacancy", "method": "Plane-wave PAW DFT in VASP 6.6.1, with the potentials In_d, Ga_d_GW, Zn, O and H, at 450 eV, in a periodic amorphous cell of about 72 metal atoms, made self-consistent at the one k-point (¼, ¼, ¼). Each run begins with a rough one in PBEsol, which in a charged cell gives a BRMIX warning, as it starts from neutral atoms. Every run is a single point at a structure that r²SCAN relaxed in our DFT code, in a cell that a learned potential had quenched. A defect's structure is a minimum from a search about one site. It needn't be the lowest there, nor its charge the stable one. The cell has one defect for about 100 O, and a uniform background cancels any charge. Its O are matched to the perfect film's by the least movement, which also names any vacant site, and a distance from the defect is from the nearest of that site and its H. r²SCAN and LAK are meta-GGAs, and HSE06 is a screened hybrid. A quadrupole coupling, as NMR sees it, is C_Q = eQV_zz/h, where V_zz is the largest principal value in size of the electric field gradient at the nucleus, with the atoms at rest and no spin. η is that tensor's asymmetry, from 0 to 1, and near 1 the sign of C_Q means little. Q is 2.85783 for ²H, −25.58 for ¹⁷O, 772 for ¹¹⁵In, 107 for ⁷¹Ga and 122 for ⁶⁷Zn, in mb (Pyykkö, Mol. Phys. 116, 1328, 2018), the last good to 8%. The cores are frozen, so their polarisation is left out. The atoms described are any H, any hydroxyl's O, the nearest metal to any H on metal and, where electrons are trapped, the nearby metal or pair of metals whose spheres gain most s electrons in r²SCAN. Beside an H, those must also match the metals that hold the electrons in our DFT code. If that leaves no O or no metal, the most changed one is added, which is that within 4 Å whose 1s level the defect moves most, up or down. In, Ga and Zn count as bonded to O within 2.65, 2.35 and 2.5 Å, and to H within 2.45, 2.2 and 2.25, and H to O within 1.3.", "film's_making": "The film is modelled by 7 cubic, periodic and stoichiometric cells of 150 atoms, with no surface and no hydrogen of their own. A learned potential cooled each from a melt, at 30 K/ps from 1,900 to 700 K, at no pressure. Most compositions were cooled more slowly, but those like this one then tend to crystallise. 1 more of this film's cells was dropped for beginning to crystallise. r²SCAN relaxed the cells to zero pressure, though a cube keeps a shear stress of about 1 GPa, and aged them: it put a vacancy (neutral, and +2) or a proton at each O, or a hydride beside each metal atom, relaxed, undid that and relaxed again, and kept any form that was over 0.04 eV lower with no O–O or metal–metal bond. A wider search can still find lower ones. A sputtered or ALD film isn't made so, and its structure may differ.", "known_errors": "Against PySCF's r²SCAN with all electrons in 11 small molecules, the gradients at In, Ga and Zn were on average 10 to 12% too small with the usual potentials, and 2 to 4% with semicore ones, which free the next s and p shells. With either they were about 4% too small at O, and 3% too large at H. In four cells of amorphous InGaZnO₄, semicore potentials raised In's by 10%, Ga's by 9% and Zn's by 4%. No value here is corrected for that. In five defects' cells with the usual potentials, a cutoff of 600 eV or four k-points moved an element's in r²SCAN by under 1% on average. No larger cell was tried, and no second code has repeated a film.", "lab_check": "Against seven measured couplings of Zn, Ga and O in crystalline oxides and hydroxides, r²SCAN's median miss was 20%, which misses our bar of 15%, LAK's 20% and HSE06's 18%. r²SCAN's were 20 to 26% too small at three Ga, 43% at the one Zn, and up to 17% too large at three O. With semicore potentials, which we tried afterwards, its median miss was 18%. We found none at In or H, or in a film.", "series": "Quadrupole couplings: single H atoms in oxygen vacancies in amorphous Ga–Zn oxide (Ga:Zn = 1:5)", "cell": {"name": "cell 7, site 147", "atoms_with_no_defect": "Ga12 Zn60 O78", "side_Å": 12.29, "film's_density_g/cm³": 5.27}, "charge": "+1", "hydrogen_is": "H on metal", "metals_about_the_vacant_site_in_the_perfect_film": "Zn4", "atoms_within_4_Å_of_the_defect_or_described_below,_by_their_numbers_in_this_cell,_xyz_in_Å": "the vacant site: -0.27 0.00 0.32; H 149: 0.00 0.00 0.00; Zn 68: 0.61 0.12 1.67; Zn 35: 0.38 -1.36 -1.08; Zn 61: -0.30 1.58 -0.91; O 93: -0.95 0.91 2.67; O 147: -0.56 -0.75 -2.73; O 142: 0.23 -1.43 2.80; O 73: 1.09 1.48 -2.27; Zn 46: -2.55 0.01 2.15; O 109: 1.99 1.45 1.59; O 102: 2.21 -1.60 -1.57; O 101: -2.07 1.63 -1.75; O 128: -2.68 -1.79 1.39; O 112: -0.75 -2.95 -0.99; O 135: -0.31 3.34 -0.10; Zn 64: -1.18 -2.70 2.27; Zn 34: -2.42 -0.15 -2.56; Zn 38: -2.58 -2.62 -0.33; Ga 9: 0.53 0.42 -3.66; Zn 71: 1.30 3.36 1.07; Zn 42: 3.64 0.88 0.73; Zn 55: -3.63 1.71 -0.53; Zn 47: -0.39 -0.18 4.23; O 79: -3.92 1.12 1.36; O 85: 3.73 -0.96 1.02", "nuclei": [{"nucleus": "²H of atom 149", "is": "an H on metal", "neighbours_(and_how_many_O_each_metal_has)": "Zn at 1.78 Å (3 O), Zn at 1.78 Å (3 O), Zn at 1.85 Å (3 O); nearest O at 2.89 and 2.92 Å", "C_Q_MHz": {"r²SCAN": -0.04, "LAK": -0.041, "HSE06": -0.043}, "η": {"r²SCAN": 0.44, "LAK": 0.46, "HSE06": 0.41}}, {"nucleus": "¹⁷O of atom 85", "is": "the most changed O within 4 Å", "neighbours_(and_how_many_O_each_metal_has)": "Ga at 1.81 Å (4 O), Zn at 1.87 Å (4 O), Zn at 1.91 Å (4 O)", "from_the_defect_Å": 3.98, "in_the_perfect_film": "Ga at 1.83 Å (4 O), Zn at 1.93 Å (4 O), Zn at 2.13 Å (4 O), Zn at 2.14 Å (4 O)", "moved_from_there_Å": 0.51, "in_the_perfect_film_in_r²SCAN": {"C_Q_MHz": 2.45, "η": 0.4}, "C_Q_MHz": {"r²SCAN": 3.91, "LAK": 3.6, "HSE06": 4.08}, "η": {"r²SCAN": 0.29, "LAK": 0.32, "HSE06": 0.25}}, {"nucleus": "⁶⁷Zn of atom 35", "is": "the nearest metal to an H on metal", "neighbours": "O at 1.91, 1.95 and 1.99 Å; H at 1.78 Å; nearest metal Zn at 2.88 Å", "from_the_defect_Å": 1.78, "in_the_perfect_film": "O at 1.94, 1.96, 2.00 and 2.00 Å; nearest metal Zn at 2.93 Å", "moved_from_there_Å": 0.19, "in_the_perfect_film_in_r²SCAN": {"C_Q_MHz": 10.0, "η": 0.46}, "C_Q_MHz": {"r²SCAN": -15.9, "LAK": -16.0, "HSE06": -16.3}, "η": {"r²SCAN": 0.83, "LAK": 0.82, "HSE06": 0.78}}], "other_atoms_within_4_Å": {"columns": "the atom (and its neighbours), its distance from the defect in Å, C_Q in MHz in the perfect film in r²SCAN, the same here in r²SCAN, LAK and HSE06, and η here in r²SCAN", "rows": ["Zn 68 (3 O and 1 H, was 4 O) 1.61 21.4 -24.0 -24.2 -25.0 0.16", "Zn 61 (3 O and 1 H, was 4 O) 1.85 11.4 17.6 17.7 17.9 0.53", "O 93 (Zn4) 2.61 -1.27 -1.55 -1.47 -1.61 0.67", "O 147 (GaZn3, was GaZn2) 2.89 3.46 3.71 3.58 3.79 0.60", "O 142 (Zn4) 2.90 2.11 2.42 2.33 2.47 0.55", "O 73 (GaZn2) 2.92 5.26 5.43 5.11 5.58 0.38", "Zn 46 (4 O) 2.93 19.4 23.3 23.9 23.7 0.46", "O 109 (Zn4) 2.93 1.75 1.55 1.48 1.57 0.57", "O 102 (GaZn2) 3.15 5.00 5.12 4.67 5.31 0.41", "O 101 (Zn4) 3.17 -2.59 -2.78 -2.70 -2.83 0.37", "O 128 (Zn4) 3.19 1.06 -1.81 -1.63 -1.91 0.68", "O 112 (Zn4) 3.20 1.14 1.31 1.31 1.33 0.54", "O 135 (Zn4) 3.35 -1.64 -1.75 -1.68 -1.82 0.35", "Zn 64 (4 O) 3.45 13.2 13.1 13.4 13.4 0.32", "Zn 34 (4 O) 3.53 16.4 14.4 14.6 14.5 0.59", "Zn 38 (4 O) 3.55 8.8 -10.8 -11.0 -11.3 0.87", "Ga 9 (4 O) 3.72 9.4 7.8 7.8 8.1 0.79", "Zn 71 (4 O) 3.76 25.7 23.1 23.6 -24.1 0.98", "Zn 42 (4 O) 3.81 39.1 28.1 28.6 28.5 0.41", "Zn 55 (4 O) 3.86 15.6 20.1 20.5 20.3 0.14", "Zn 47 (4 O) 3.91 -9.4 -20.3 -20.6 -21.1 0.95", "O 79 (Zn4) 3.96 -4.41 -2.41 -2.40 -2.44 0.73"]}, "run_times": ["r²SCAN ground state, with core levels and field gradients, in VASP, 2 runs (150 atoms): 455 to 501 s each on 16 vCPUs (AMD EPYC, Intel Xeon).", "LAK ground state, with core levels and field gradients, in VASP (150 atoms): 603 s on 16 vCPUs (AMD EPYC).", "HSE06 ground state, with core levels and field gradients, in VASP (150 atoms): 2,256 s on 16 vCPUs (AMD EPYC)."]}